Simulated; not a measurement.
{"formula": "Rb2Hg2UI6", "space_group": "C2/m", "property": "relaxed structure and formation energy", "method": {"name": "r²SCAN+rVV10", "program": "dft", "known_error": "On compounds of Pa to Cm in our tests, with or without rVV10, it missed over 50 measured formation enthalpies by 0.07 to 0.08 eV per atom and 147 volumes by 2.2% on average. Its competing phases and elements may have used any of our builds. Put on one zero, their energies agreed within 0.13 meV per atom in nine of ten, but about one magnetic run in fifty ended in another state."}, "notes": ["A learned potential took the relaxation's first steps, and DFT finished it. No distortion of lower symmetry was looked for, except any that an order of spins or orbitals brings, so the crystal may be unstable against one.", "The values with spin–orbit coupling rest on a further run, with no atom moved and the spins started along c. All the others leave it out. With Pa to Cm we haven't tested the coupling's effect on the formation energy against measurement, and it can differ much between functionals and between programs.", "The hull is built from a list of measured and predicted phases of these elements, in the same method. Most of those were relaxed by a learned potential and then loosely by DFT, which in a few left the potential's cell as it was.", "In our tests the cohesive energies of Th to Cm missed by up to 1 eV per atom.", "A label such as I1 counts that element's sites, in the structure's order.", "Our list of phases has no other structure of this formula, so none was compared.", "A partly filled 5f shell has several states in r²SCAN, and a calculation can end in one that is up to 0.1 eV per atom above the lowest, with another gap and another ranking of the magnetic orders.", "The moments on uranium are the spins alone, without the orbital moment, which opposes the spin and is usually as large or larger. The real moments on uranium, and their order, may be quite different, or they may vanish.", "Uranium has no stable isotope, so this crystal is radioactive.", "With spin–orbit coupling a gap in r²SCAN+rVV10 is usually too narrow, so it needn't be nearer the real one than the gap without.", "r²SCAN+rVV10 can choose the wrong magnetic order, or give one to a crystal that really has none."], "caution": "Some of these results are doubtful; see the notes after them.", "structure": {"cell": {"a": 8.295, "b": 16.432, "c": 8.256, "beta": 118.25}, "sites": [["Rb", "4g", 0, 0.3201, 0], ["Hg", "4h", 0, 0.1861, 0.5], ["U", "2a", 0, 0, 0], ["I", "4i", 0.2053, 0, 0.7793], ["I", "8j", 0.2525, 0.1295, 0.2509]], "relaxed_in": "r²SCAN+rVV10", "before_relaxation": {"source": "a calculated one from the Alexandria database", "space_group": "C2/m", "cell": {"a": 8.9, "b": 15.705, "c": 9.619, "beta": 111.85}, "sites": [["Rb", "4g", 0, 0.3318, 0], ["Hg", "4h", 0, 0.19, 0.5], ["U", "2a", 0, 0, 0], ["I", "4i", 0.1989, 0, 0.8036], ["I", "8j", 0.2163, 0.1362, 0.1986]]}}, "values": {"formation_energy_eV_per_atom": -1.043, "energy_above_hull_meV_per_atom": 114, "cohesive_energy_eV_per_atom": 2.67, "band_gap_eV": 0.88, "gap_is_direct": true, "least_direct_gap_eV": 0.88, "density_g_per_cm3": 5.27, "volume_Å3_per_atom": 45.06, "magnetic_order": "antiferromagnetic", "kind_of_order_is_decided_in_this_method": true, "net_moment_μB_per_formula_unit": 0.0, "formation_energy_with_spin_orbit_eV_per_atom": -1.02, "band_gap_with_spin_orbit_eV": 0.72, "dimensions_of_bonding": 3, "is_polar": false, "nearest_neighbours_Å": {"U–I": 3.02, "Rb–I": 3.64, "Hg–I": 3.68}, "neighbours": {"Rb": "6 I (2 at 3.64, 2 at 3.72 and 2 at 3.79 Å) and 2 Hg at 4.25 Å", "Hg": "6 I (2 at 3.68, 2 at 3.69 and 2 at 3.72 Å) and 2 Rb at 4.25 Å", "U": "6 I (4 at 3.02 and 2 at 3.03 Å) [UI₆ octahedron]", "I1": "1 U at 3.03 Å, 2 Rb at 3.72 Å and 2 Hg at 3.72 Å", "I2": "1 U at 3.02 Å, 2 Rb at 3.64 and 3.79 Å and 2 Hg at 3.68 and 3.69 Å"}, "lowest_mixture_of_other_formulas": [{"formula": "Rb2UI6", "space_group": "P2_1/c", "share_of_atoms": 0.818, "formation_energy_eV_per_atom": -1.414, "structure_is_from": "Alexandria"}, {"formula": "Hg", "share_of_atoms": 0.182}], "energy_above_that_mixture_meV_per_atom": 114}, "notes_on_the_results": {"notes": ["The crystal's relaxation moved far from the starting structure.", "Through its 6 I, Hg shares edges with 3 Hg and 2 U, and corners with 2 U. Through its 6 I, U shares edges with 4 Hg, and corners with 4 Hg. That count leaves out Rb.", "The crystal's strongest bonds, judged by their lengths, formed layers before its relaxation, and now form a three-dimensional network. A bond that joins them, Hg–I, has shortened from 4.12 to 3.68 Å.", "The formation energy is relative to bcc Rb, solid Hg, α-U and solid I₂.", "The spins lie 8.3 Å or more apart and hardly couple, so they would be paramagnetic at all but the lowest temperatures.", "Its gap is called direct or indirect in the zone of the magnetic cell, which is twice as large as the crystal's primitive cell and folds its bands. r²SCAN puts the filled 5f levels of uranium too high and the empty ones too low, so the real gap may be much wider than r²SCAN's, as it was by 1.5 to 2 eV in our tests of three dioxides.", "Spin–orbit coupling changes the gap by at most a third, and on average narrows the direct gaps by under a third of the least one, so the bands are taken not to be inverted by it. Its band edges weren't searched for again with spin–orbit coupling, so its gap with that may be too wide.", "A run with spin–orbit coupling can settle in several states, so it was started both afresh and from the saved density of a run without the coupling. The start from the density gives the values with the coupling, since it ended 25 meV per uranium atom below the fresh start, which had a gap of 0.69 eV. These starts can't rule out a still lower state. Each run that read the density was on the DFT code, and its time includes a repeat of the run that saved it."]}, "run_times": {"relaxation_and_ground_state": ["The learned potential PET-OMat, first guess at the structure, which DFT may not use (11 atoms): 16 s on 4 vCPUs (AMD EPYC).", "r²SCAN+rVV10 single point, 2 runs (11 atoms): 19 s (48 k-points, light settings) and 46 s (20 k-points, spin-polarised) on 4 vCPUs (Intel Xeon).", "r²SCAN+rVV10 single point, 14 runs (spin-polarised): from 13 s (11 atoms, 48 k-points, light settings) to 59 s (22 atoms, 32 k-points, light settings) on 16 vCPUs, summing to 7.3 min.", "r²SCAN+rVV10 relaxation, with its SCF unconverged (11 atoms, 20 k-points, spin-polarised, 13 steps): 24 min on 16 vCPUs (Intel Xeon).", "r²SCAN+rVV10 relaxation, 5 runs (spin-polarised): from 2.6 min (11 atoms, 48 k-points, 2 steps) to 32 min (11 atoms, 20 k-points, 19 steps) on 16 vCPUs (Intel Xeon), summing to 54 min.", "r²SCAN+rVV10 single point with band energies, 3 runs (22 atoms, spin-polarised): from 45 s (18 k-points, bands at 12 k-points) to 3.6 min (48 k-points, bands at 65 k-points) on 16 vCPUs (Intel Xeon), summing to 5.7 min.", "r²SCAN+rVV10+SOC single point with band energies (22 atoms, 18 k-points, bands at 12 k-points): 2.2 min on 16 vCPUs (Intel Xeon).", "r²SCAN+rVV10+SOC single point with band energies (22 atoms, 18 k-points, bands at 12 k-points): 36 min on 16 vCPUs (Intel Xeon).", "Together these used 35 vCPU-hours."]}}